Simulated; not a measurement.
{"series": "The Cu–Sn system: Hall coefficients", "what_changes": "the structure, and the share of Sn where the formulas differ", "about": "These values are gathered from the members' own records, and the series may have further members that aren't given here. A pair of members is compared in the methods that have both. The methods disagree on it if two put it in opposite orders, each by more than any stated margin, and it's otherwise too close to tell if one is within that margin. Signs are counted likewise. A percentage is null where the mean size is within the margin. Agreement between methods doesn't show that they're right.", "quantities": [{"quantity": "the mean weak-field Hall coefficient at 295 K, for equal mean free paths, in 1e-10 m³/C", "methods_and_checks": ["Plane-wave PAW DFT, on perfect crystals at zero pressure, some of which may really be disordered, or stable only at another pressure or temperature. The main method is r²SCAN. Every method takes the main one's 0 K lattice. The transport is semiclassical, and the scattering isn't calculated: all states are assumed to have equal paths. The mean is a third of the Hall tensor's trace, and is negative for electrons. Our Hall coefficients missed their lab check, which was fixed beforehand for equal paths. In 15 nonmagnetic compounds at room temperature, two of them silicides and none an aluminide, the main method's differed from the measured ones by a median 59%, with one sign wrong, and 5 of 14 elements' signs were wrong too. For equal times the compounds' differed by 57%, with no sign wrong. With the phonons' own scattering they differed by 39%, with no sign wrong, in the 14 that gave a value. Most of the measurements are of films or were read off figures, and three doubtful ones were left out. Other studies of three of our worst misses, which we looked for only afterwards, differ from those used by up to tenfold and lie nearer to ours, so these figures may overstate our errors up to twofold."], "members": [{"member": "Cu3Sn (P6_3/mmc)", "note": "In HSE06 the program warned of a possible lower state, with a gap or unpaired spins, though true metals can get that warning too. None was searched for.", "r²SCAN": 1.6, "PBEsol": 1.56, "LAK": 1.66, "HSE06": 1.64, "r²SCAN with spin–orbit coupling": 1.62}, {"member": "Cu3Sn (Pmmn)", "note": "In HSE06 the program warned of a possible lower state, with a gap or unpaired spins, though true metals can get that warning too. None was searched for.", "r²SCAN": 1.27, "PBEsol": 1.29, "LAK": 1.19, "HSE06": 1.24, "r²SCAN with spin–orbit coupling": 1.27}, {"member": "CuSn (P6_3/mmc)", "r²SCAN": -0.59, "PBEsol": -0.637, "LAK": -0.412, "HSE06": -0.584, "r²SCAN with spin–orbit coupling": -0.6}], "agreement": {"margin": 0.05, "all methods": {"on_each_member's_sign": {"agree": 3, "disagree": 0}, "on_each_pair's_order": {"agree": 3, "disagree": 0}}, "PBEsol against r²SCAN": {"on_each_member's_sign": {"agree": 3, "disagree": 0}, "on_each_pair's_order": {"agree": 3, "disagree": 0}, "mean_difference": -0.0223, "mean_absolute_difference_as_percent_of_the_mean_size": 3.1, "mean_absolute_difference_in_changes_between_members_as_percent_of_their_mean_size": 3.1}, "LAK against r²SCAN": {"on_each_member's_sign": {"agree": 3, "disagree": 0}, "on_each_pair's_order": {"agree": 3, "disagree": 0}, "mean_difference": 0.0527, "mean_absolute_difference_as_percent_of_the_mean_size": 9.2, "mean_absolute_difference_in_changes_between_members_as_percent_of_their_mean_size": 11.8}, "HSE06 against r²SCAN": {"on_each_member's_sign": {"agree": 3, "disagree": 0}, "on_each_pair's_order": {"agree": 3, "disagree": 0}, "mean_difference": 0.00533, "mean_absolute_difference_as_percent_of_the_mean_size": 2.2, "mean_absolute_difference_in_changes_between_members_as_percent_of_their_mean_size": 3.2}, "r²SCAN with spin–orbit coupling against r²SCAN": {"on_each_member's_sign": {"agree": 3, "disagree": 0}, "on_each_pair's_order": {"agree": 3, "disagree": 0}, "mean_difference": 0.00333, "mean_absolute_difference_as_percent_of_the_mean_size": 0.9, "mean_absolute_difference_in_changes_between_members_as_percent_of_their_mean_size": 1.4}}}, {"quantity": "the mean weak-field Hall coefficient at 295 K, for equal relaxation times, in 1e-10 m³/C", "methods_and_checks": ["Plane-wave PAW DFT, on perfect crystals at zero pressure, some of which may really be disordered, or stable only at another pressure or temperature. The main method is r²SCAN. Every method takes the main one's 0 K lattice. The transport is semiclassical, and the scattering isn't calculated: all states are assumed to have equal times. The mean is a third of the Hall tensor's trace, and is negative for electrons. Our Hall coefficients missed their lab check, which was fixed beforehand for equal paths. In 15 nonmagnetic compounds at room temperature, two of them silicides and none an aluminide, the main method's differed from the measured ones by a median 59%, with one sign wrong, and 5 of 14 elements' signs were wrong too. For equal times the compounds' differed by 57%, with no sign wrong. With the phonons' own scattering they differed by 39%, with no sign wrong, in the 14 that gave a value. Most of the measurements are of films or were read off figures, and three doubtful ones were left out. Other studies of three of our worst misses, which we looked for only afterwards, differ from those used by up to tenfold and lie nearer to ours, so these figures may overstate our errors up to twofold."], "members": [{"member": "Cu3Sn (P6_3/mmc)", "note": "In HSE06 the program warned of a possible lower state, with a gap or unpaired spins, though true metals can get that warning too. None was searched for.", "r²SCAN": 1.02, "PBEsol": 1.0, "LAK": 1.04, "HSE06": 1.06, "r²SCAN with spin–orbit coupling": 0.996}, {"member": "Cu3Sn (Pmmn)", "note": "In HSE06 the program warned of a possible lower state, with a gap or unpaired spins, though true metals can get that warning too. None was searched for.", "r²SCAN": 0.618, "PBEsol": 0.633, "LAK": 0.622, "HSE06": 0.777, "r²SCAN with spin–orbit coupling": 0.643}, {"member": "CuSn (P6_3/mmc)", "r²SCAN": -0.391, "PBEsol": -0.576, "LAK": -0.12, "HSE06": -0.443, "r²SCAN with spin–orbit coupling": -0.445}], "agreement": {"margin": 0.05, "all methods": {"on_each_member's_sign": {"agree": 3, "disagree": 0}, "on_each_pair's_order": {"agree": 3, "disagree": 0}}, "PBEsol against r²SCAN": {"on_each_member's_sign": {"agree": 3, "disagree": 0}, "on_each_pair's_order": {"agree": 3, "disagree": 0}, "mean_difference": -0.0633, "mean_absolute_difference_as_percent_of_the_mean_size": 10.8, "mean_absolute_difference_in_changes_between_members_as_percent_of_their_mean_size": 14.2}, "LAK against r²SCAN": {"on_each_member's_sign": {"agree": 3, "disagree": 0}, "on_each_pair's_order": {"agree": 3, "disagree": 0}, "mean_difference": 0.0983, "mean_absolute_difference_as_percent_of_the_mean_size": 14.5, "mean_absolute_difference_in_changes_between_members_as_percent_of_their_mean_size": 18.9}, "HSE06 against r²SCAN": {"on_each_member's_sign": {"agree": 3, "disagree": 0}, "on_each_pair's_order": {"agree": 3, "disagree": 0}, "mean_difference": 0.049, "mean_absolute_difference_as_percent_of_the_mean_size": 12.4, "mean_absolute_difference_in_changes_between_members_as_percent_of_their_mean_size": 15.0}, "r²SCAN with spin–orbit coupling against r²SCAN": {"on_each_member's_sign": {"agree": 3, "disagree": 0}, "on_each_pair's_order": {"agree": 3, "disagree": 0}, "mean_difference": -0.0177, "mean_absolute_difference_as_percent_of_the_mean_size": 5.1, "mean_absolute_difference_in_changes_between_members_as_percent_of_their_mean_size": 5.6}}}, {"quantity": "the mean weak-field Hall coefficient at 295 K, for the phonons' own scattering, in 1e-10 m³/C", "methods_and_checks": ["Plane-wave PAW DFT, on perfect crystals at zero pressure, some of which may really be disordered, or stable only at another pressure or temperature. The main method is r²SCAN. The linearised Boltzmann equation was solved at 295 K, at each functional's own 0 K lattice and without spin–orbit coupling, with harmonic phonons and their couplings from density-functional perturbation theory. It leaves out thermal expansion, anharmonicity, defects and all other scattering. The mean is a third of the Hall tensor's trace, and is negative for electrons. Our Hall coefficients missed their lab check, which was fixed beforehand for equal paths. In 15 nonmagnetic compounds at room temperature, two of them silicides and none an aluminide, the main method's differed from the measured ones by a median 59%, with one sign wrong, and 5 of 14 elements' signs were wrong too. For equal times the compounds' differed by 57%, with no sign wrong. With the phonons' own scattering they differed by 39%, with no sign wrong, in the 14 that gave a value. Most of the measurements are of films or were read off figures, and three doubtful ones were left out. Other studies of three of our worst misses, which we looked for only afterwards, differ from those used by up to tenfold and lie nearer to ours, so these figures may overstate our errors up to twofold."], "members": [{"member": "Cu3Sn (P6_3/mmc)", "note": "In HSE06 the program warned of a possible lower state, with a gap or unpaired spins, though true metals can get that warning too. None was searched for.", "r²SCAN": 0.902}, {"member": "Cu3Sn (Pmmn)", "note": "In HSE06 the program warned of a possible lower state, with a gap or unpaired spins, though true metals can get that warning too. None was searched for.", "r²SCAN": 0.65}, {"member": "CuSn (P6_3/mmc)", "r²SCAN": -0.432, "PBEsol": -0.535, "RPBE": -0.75}]}, {"quantity": "the transverse magnetoresistance at 295 K, in 10 T and for a path of 10 nm, in %", "methods_and_checks": ["Plane-wave PAW DFT, on perfect crystals at zero pressure, some of which may really be disordered, or stable only at another pressure or temperature. The main method is r²SCAN. Every method takes the main one's 0 K lattice. The transport is semiclassical, and the scattering isn't calculated: all states are assumed to have equal paths. It's a mean over three axes at right angles, and has no lab check."], "members": [{"member": "Cu3Sn (P6_3/mmc)", "note": "In HSE06 the program warned of a possible lower state, with a gap or unpaired spins, though true metals can get that warning too. None was searched for.", "r²SCAN": 3.0, "PBEsol": 3.0, "LAK": 3.0, "HSE06": 2.9, "r²SCAN with spin–orbit coupling": 2.8}, {"member": "Cu3Sn (Pmmn)", "note": "In HSE06 the program warned of a possible lower state, with a gap or unpaired spins, though true metals can get that warning too. None was searched for.", "r²SCAN": 2.5, "PBEsol": 2.5, "LAK": 2.5, "HSE06": 2.4, "r²SCAN with spin–orbit coupling": 2.8}, {"member": "CuSn (P6_3/mmc)", "r²SCAN": 1.1, "PBEsol": 1.1, "LAK": 0.99, "HSE06": 1.1, "r²SCAN with spin–orbit coupling": 1.4}], "agreement": {"margin": 0.01, "all methods": {"on_each_member's_sign": {"agree": 3, "disagree": 0}, "on_each_pair's_order": {"agree": 2, "disagree": 0, "too_close_to_tell": 1}}, "PBEsol against r²SCAN": {"on_each_member's_sign": {"agree": 3, "disagree": 0}, "on_each_pair's_order": {"agree": 3, "disagree": 0}, "mean_difference": 0.0, "mean_absolute_difference_as_percent_of_the_mean_size": 0.0, "mean_absolute_difference_in_changes_between_members_as_percent_of_their_mean_size": 0.0}, "LAK against r²SCAN": {"on_each_member's_sign": {"agree": 3, "disagree": 0}, "on_each_pair's_order": {"agree": 3, "disagree": 0}, "mean_difference": -0.0367, "mean_absolute_difference_as_percent_of_the_mean_size": 1.7, "mean_absolute_difference_in_changes_between_members_as_percent_of_their_mean_size": 5.8}, "HSE06 against r²SCAN": {"on_each_member's_sign": {"agree": 3, "disagree": 0}, "on_each_pair's_order": {"agree": 3, "disagree": 0}, "mean_difference": -0.0667, "mean_absolute_difference_as_percent_of_the_mean_size": 3.0, "mean_absolute_difference_in_changes_between_members_as_percent_of_their_mean_size": 5.3}, "r²SCAN with spin–orbit coupling against r²SCAN": {"on_each_member's_sign": {"agree": 3, "disagree": 0}, "on_each_pair's_order": {"agree": 2, "disagree": 0, "too_close_to_tell": 1}, "mean_difference": 0.133, "mean_absolute_difference_as_percent_of_the_mean_size": 12.1, "mean_absolute_difference_in_changes_between_members_as_percent_of_their_mean_size": 26.3}}}]}